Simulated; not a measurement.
{"formula": "YScSb2", "space_group": "R-3m", "property": "electric field gradients and quadrupole couplings", "method": {"name": "r²SCAN+rVV10", "program": "dft", "known_error": "In our tests on 74 crystals, 83 quadrupole couplings of various elements lay typically 10% from the measured ones, and within 25% four times in five, though small ones can be far off."}, "notes": ["The gradients are for atoms at rest. Vzz is the tensor's principal value of largest size. A coupling is the size of eQVzz/h, for the isotope's tabulated quadrupole moment Q (Stone, IAEA, INDC(NDS)-0833, 2021).", "Spin–orbit coupling is left out, which can move the gradients at and beside Sb. In our tests it moved some heavy elements' by next to nothing, and Bi's in Bi₂Se₃ by over half."], "caution": "Some of these results are doubtful; see the notes after them.", "structure": {"cell": {"a": 4.261, "c": 20.841}, "sites": [["Y", "3a", 0, 0, 0], ["Sc", "3b", 0, 0, 0.5], ["Sb", "6c", 0, 0, 0.245]], "relaxed_in": "r²SCAN+rVV10", "starting_structure": "a calculated one from the Alexandria database"}, "values": {"sites": {"Y": {"Vzz_1e21_V_per_m2": 0.29, "asymmetry": 0.0}, "Sc": {"Vzz_1e21_V_per_m2": -0.05, "asymmetry": 0.0, "isotope": "45Sc", "quadrupole_coupling_size_MHz": 0.263, "highest_NQR_line_MHz": 0.056}, "Sb": {"Vzz_1e21_V_per_m2": 0.3, "asymmetry": 0.0, "Vzz_axis": "along c", "isotope": "121Sb", "quadrupole_coupling_size_MHz": 4.0, "highest_NQR_line_MHz": 1.2}}}, "ground_state": {"method": "r²SCAN+rVV10", "program": "dft", "energy_above_hull_meV_per_atom": 9, "magnetic_order": "none"}, "notes_on_the_results": {"notes": ["At Sb, a coarser mesh of k-points changes the gradient by 8%.", "By Löwdin's projections, Sb's p orbital along the axis of Vzz holds 1.34 electrons, and the two across it 1.35 each on average. These counts move charge from anions to cations, so they compare only between sites with like neighbours, and to about 0.03 electron. In our tests an imbalance of under 0.2 electron followed the gradient poorly.", "At Y and Sc, a coarser mesh of k-points may change the gradient by up to a quarter, or by 0.04 × 10²¹ V/m² where it is small."]}, "run_times": {"this_property": ["r²SCAN+rVV10 single point with electric field gradients, 2 runs (4 atoms): 8 s (4,000 k-points) and 14 s (8,788 k-points) on 16 vCPUs (AMD EPYC).", "r²SCAN+rVV10 single point (4 atoms, 2,048 k-points): 21 s on 4 vCPUs (AMD EPYC).", "Together these used 7.3 vCPU-minutes."]}}